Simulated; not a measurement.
{"formula": "Na2BiAsTe4", "space_group": "P2/m", "property": "relaxed structure and formation energy", "method": {"name": "r²SCAN+rVV10", "program": "dft"}, "notes": ["A learned potential took the relaxation's first steps, and DFT finished it. No distortion of lower symmetry was looked for, except any that an order of spins or orbitals brings, so the crystal may be unstable against one.", "The values with spin–orbit coupling rest on a further run, with no atom moved. All the others leave it out. In our tests on four compounds of Pb, formation energies lay 0.12 eV per atom below measured enthalpies on average without the coupling, and 0.03 below with it.", "The hull is built from a list of measured and predicted phases of these elements, in the same method. Most of those were relaxed by a learned potential and then loosely by DFT, which in a few left the potential's cell as it was.", "Without spin–orbit coupling, which lowers free atoms of Tl, Pb, Bi and Po, the cohesive energy is too high.", "A label such as Na1 counts that element's sites, in the structure's order.", "Our list of phases has no other structure of this formula, so none was compared.", "Without spin–orbit coupling, the gap in r²SCAN+rVV10 of a compound of Pb, Bi or Po can be far wider than the real one, as it is in PbTe and Bi₂Te₃.", "With spin–orbit coupling a gap in r²SCAN+rVV10 is usually too narrow, so it needn't be nearer the real one than the gap without."], "structure": {"cell": {"a": 7.52, "b": 4.314, "c": 7.888, "beta": 108.33}, "sites": [["Na", "1a", 0, 0, 0], ["Na", "1e", 0.5, 0.5, 0], ["Bi", "1f", 0, 0.5, 0.5], ["As", "1g", 0.5, 0, 0.5], ["Te", "2m", 0.2628, 0, 0.7333], ["Te", "2n", 0.2768, 0.5, 0.2778]], "relaxed_in": "r²SCAN+rVV10", "before_relaxation": {"source": "a calculated one from the Alexandria database", "space_group": "P2/m", "cell": {"a": 7.605, "b": 4.368, "c": 8.021, "beta": 108.3}, "sites": [["Na", "1a", 0, 0, 0], ["Na", "1e", 0.5, 0.5, 0], ["Bi", "1f", 0, 0.5, 0.5], ["As", "1g", 0.5, 0, 0.5], ["Te", "2m", 0.2626, 0, 0.7297], ["Te", "2n", 0.2788, 0.5, 0.2815]]}}, "values": {"formation_energy_eV_per_atom": -0.508, "energy_above_hull_meV_per_atom": 38, "cohesive_energy_eV_per_atom": 2.74, "band_gap_eV": 0.93, "gap_is_direct": false, "least_direct_gap_eV": 1.28, "density_g_per_cm3": 5.74, "volume_Å3_per_atom": 30.37, "magnetic_order": "none", "formation_energy_with_spin_orbit_eV_per_atom": -0.473, "band_gap_with_spin_orbit_eV": 0.73, "least_direct_gap_with_spin_orbit_eV": 0.89, "dimensions_of_bonding": 3, "is_polar": false, "nearest_neighbours_Å": {"As–Te": 2.94, "Bi–Te": 3.11, "Na–Te": 3.15}, "neighbours": {"Na1": "6 Te (4 at 3.30 and 2 at 3.31 Å) [NaTe₆ octahedron, angles 82 to 98°]", "Na2": "6 Te at 3.15 Å [NaTe₆ octahedron, angles 81 to 99°]", "Bi": "6 Te at 3.11 Å [BiTe₆ octahedron, angles 85 to 95°]", "As": "6 Te (2 at 2.94 and 4 at 2.95 Å)", "Te1": "1 As at 2.94 Å, 2 Bi at 3.11 Å and 3 Na (2 at 3.15 and 1 at 3.31 Å)", "Te2": "2 As at 2.95 Å, 1 Bi at 3.11 Å and 3 Na (1 at 3.15 and 2 at 3.30 Å)"}, "lowest_mixture_of_other_formulas": [{"formula": "NaBiTe2", "space_group": "R-3m", "share_of_atoms": 0.5, "formation_energy_eV_per_atom": -0.643, "structure_is_from": "the Materials Project"}, {"formula": "NaTe3", "space_group": "P-3c1", "share_of_atoms": 0.3, "formation_energy_eV_per_atom": -0.471, "structure_is_from": "the Materials Project"}, {"formula": "As", "share_of_atoms": 0.125}, {"formula": "Na2Te", "space_group": "Fm-3m", "share_of_atoms": 0.075, "formation_energy_eV_per_atom": -1.104, "structure_is_from": "the Materials Project"}], "energy_above_that_mixture_meV_per_atom": 38}, "notes_on_the_results": {"notes": ["The formation energy is relative to bcc Na, rhombohedral Bi, grey As and trigonal Te.", "No moments survive from a start with parallel spins.", "The band gap is indirect, from a point near k = (0.5, 0.12, 0) to the zone-boundary point k = (0, 0, 0.5). The least direct gap lies at the zone-boundary point k = (0, 0, 0.5). Here k is in the reciprocal axes of the conventional cell."], "on_the_method": {"known_error": "On compounds with a large volume per atom in our tests, it missed measured formation enthalpies by 0.06 eV per atom and volumes by 1.7% on average. Its competing phases and elements may have used any of our builds. Put on one zero, their energies agreed within 0.13 meV per atom in nine of ten, but about one magnetic run in fifty ended in another state."}}, "run_times": {"relaxation_and_ground_state": ["The learned potential PET-MAD, first guess at the structure, which DFT may not use (8 atoms): 10 s on 4 vCPUs (Intel Xeon).", "r²SCAN+rVV10 single point, 3 runs (8 atoms): from 8 s (32 k-points) to 37 s (168 k-points) on 4 vCPUs (Intel Xeon), summing to 61 s.", "r²SCAN+rVV10 relaxation (8 atoms, 80 k-points, 5 steps): 14 s on 16 vCPUs (Intel Xeon).", "r²SCAN+rVV10 single point with band energies, 2 runs (8 atoms, 36 k-points): 9 s (bands at 110 k-points) and 9 s (bands at 96 k-points) on 16 vCPUs (Intel Xeon).", "r²SCAN+rVV10 single point with band energies, 2 runs (8 atoms, 36 k-points): 15 s (bands at 17 k-points) and 19 s (bands at 34 k-points) on 4 vCPUs (Intel Xeon).", "r²SCAN+rVV10+SOC single point with band energies, 2 runs (8 atoms, 32 k-points): 9 s (with a search for the band edges over many further k-points) and 12 s (bands at 15 k-points) on 16 vCPUs (Intel Xeon).", "Together these used 21 vCPU-minutes."]}}